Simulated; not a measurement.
{"formula": "TiTa2AlC2", "space_group": "P6_3/mmc", "property": "surface energy and work function", "of": {"face": "(1 0 -1 1)", "terminations": ["Al (out of AlC), with Ta at 0.57 Å, Ta at 1.19 Å, C (out of AlC) at 1.28 Å, Ti at 1.98 Å, C at 2.24 Å, AlC at 2.66 Å and Ta at 3.21 Å beneath it as cut", "Ta, with C at 1.05 Å, Al (out of AlC) at 1.45 Å, Ta at 2.02 Å, Ti at 2.11 Å, Ta at 2.64 Å, C (out of AlC) at 2.73 Å and C at 3.17 Å beneath it as cut"]}, "method": {"name": "r²SCAN on a slab", "program": "dft", "known_error": "In our r²SCAN tests, work functions were 0.2 eV too low on average and up to 0.7 (37 faces of 16 crystals), and five elements' mean surface energies within 21% of measurement; compounds' are untested."}, "notes": ["The surface stress is rough: in our test on one face of a metal, it went from 0.8 to 1.9 N/m with the mesh and the thickness.", "The cut isn't flat, but goes round some atoms.", "The cut breaks 13.6 Ta–Ta (3.08 Å), 13.6 Ti–Ta (3.05 Å), 8.5 Ta–Al (2.85 Å), 6.8 Al–Al (3.08 Å), 6.8 Ta–C (2.15 Å), 6.8 Ti–C (2.19 Å) and 6.8 Ti–Ti (3.08 Å) bonds per nm², for the two new faces together.", "The slab's two sides differ, so its energy and stress are their means, and any pair of numbers is in the order of the terminations.", "The slab is bare and stoichiometric. A learned potential (PET-OMat) chose its cut and starting positions, from which r²SCAN relaxed it, with its middle held. A reconstruction may have been missed, and no other thickness was tried.", "The values leave out spin–orbit coupling."], "structure": {"cell": {"a": 3.082, "c": 18.835}, "sites": [["Ti", "2a", 0, 0, 0], ["Ta", "4f", "1/3", "2/3", 0.1317], ["Al", "2b", 0, 0, 0.25], ["C", "4f", "1/3", "2/3", 0.5677]], "relaxed_in": "r²SCAN", "starting_structure": "a calculated one from the Open Quantum Materials Database", "slab": {"atoms": 48, "thickness_A": 10.6, "surface_cell": {"a": 3.08, "b": 19.09, "gamma": 85.4}}}, "values": {"mean_surface_energy_J_per_m2": 2.48, "work_function_eV": [4.19, 3.9], "mean_tensile_surface_stress_averaged_over_directions_N_per_m": 2.3, "outer_atoms_move_out_from_slab_middle_A": [{"Al": -0.29}, {"Ta": -0.26}]}, "ground_state": {"method": "r²SCAN", "program": "dft", "energy_above_hull_meV_per_atom": 0, "magnetic_order": "none"}, "run_times": {"this_property": ["The learned potential PET-OMat, first guess at the structure, which DFT may not use (12 atoms): 10 s on 4 vCPUs (AMD EPYC).", "The learned potential PET-OMat, screening and relaxations of candidate slabs, 4 runs: from 19 s (at most 112 atoms, 1 face) to 4.4 min (at most 112 atoms, 13 faces) on 16 vCPUs, summing to 6.8 min.", "r²SCAN relaxation in a fixed cell, 2 runs (cell with vacuum): 17 s (12 atoms, 144 k-points, 5 steps) and 2.0 min (48 atoms, 24 k-points, 6 steps) on 4 vCPUs.", "r²SCAN relaxation in a fixed cell (48 atoms, 24 k-points, cell with vacuum, 5 steps): 57 s on 16 vCPUs (AMD EPYC).", "r²SCAN single point, 5 runs: from 25 s (12 atoms, 1,296 k-points) to 4.5 min (48 atoms, 54 k-points, cell with vacuum) on 4 vCPUs, summing to 9.1 min.", "r²SCAN single point (48 atoms, 54 k-points, cell with vacuum): 55 s on 16 vCPUs (AMD EPYC).", "Together these used 3.1 vCPU-hours.", "These runs were for 3 cuts of its faces together."]}}